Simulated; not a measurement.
{"material": "amorphous SiO₂/largely crystalline HfO₂ with an oxide layer of 75% La and 25% Lu", "family": "dipole layers between amorphous silica and largely crystalline hafnia", "design": {"dopant": "Lu", "codopant": "La", "share": 75}, "added_cations_1e14_per_cm2": {"La": 5.44, "Lu": 1.81}, "method": "Learned potentials made this structure. NEP89 quenched the two films, and PET-MAD relaxed them, and then, with every mass set to 25 u, melted the middle of the stack at 5000 K, held it at 3200 K for 4.5 ps, cooled it to 1400 K in 9 ps and then to 100 K, and relaxed it. r²SCAN at 500 eV (PAW, Γ point, dipole correction) then relaxed it for up to 12 steps, towards 0.12 eV/Å. Atoms tagged 0 stayed where the potentials put them, and those tagged 2 moved as one body. The undoped stacks' and crystalline oxides' values were calculated beforehand in the DFT code, with the same PAW files. A threshold shift is the vacuum step of a blank, which is the same stack with a layer of HfO₂, less this stack's.", "check_against_measurements": "This method missed its check: for six elements, differences between mean shifts were 0.32 V off, where 0.25 was allowed and predicting no change gives 0.44. That supports a large change's direction, and not its size. The other quantities are unchecked. No measured shift was compared for Lu.", "limits": "There is no silicon channel, gate metal or fixed charge, and the layer was put at the interface by hand. The potentials have no explicit long-range electrostatics. PET-MAD's energies favour large dipoles more than r²SCAN's do, so it probably exaggerates differences between layers. The slab's free faces can set its gap. The melt's height is fixed by an assumed volume for each oxide, which the added thickness mostly repeats.", "note": "This is one small glass. Its step scatters from glass to glass by 0.6 to 1.2 V, depending on the layer, so only the mean of many is a prediction. A state's shares are as the DFT code divides it among the atoms, and another division would give other shares.", "zero_of_the_shifts": "The blank only adds HfO₂ to HfO₂, which should shift nothing, yet its vacuum step lies 0.26 ± 0.05 V from that of the stack with no layer, for an unknown cause. So the zero of these shifts is unsure by about that much, and those from the blank were mostly more negative than the measured ones.", "threshold_shift_of_all_cells_V": {"mean": -0.518, "standard_error": 0.065, "cells": 128, "mean_from_the_stack_with_no_layer": -0.254}, "r2SCAN": {"vacuum_step_hafnia_less_silica_eV": -0.594, "slab_gap_eV": 3.488, "highest_filled_state_shares": {"Si": 0.0, "O": 0.94, "Hf": 0.06, "Lu": 0.0, "La": 0.0}, "lowest_empty_state_shares": {"Si": 0.0, "O": 0.06, "Hf": 0.0, "Lu": 0.0, "La": 0.93}, "threshold_shift_V": -1.185, "largest_force_left_eV_per_angstrom": 1.216, "dopants": {"La": {"effective_coordination_number": 4.52, "oxygen_bond_angstrom": 2.387, "share_of_its_oxygens_on_Si": 0.57, "share_of_its_oxygens_on_Hf": 0.52}, "Lu": {"effective_coordination_number": 4.43, "oxygen_bond_angstrom": 2.151, "share_of_its_oxygens_on_Si": 0.78, "share_of_its_oxygens_on_Hf": 0.33}}, "Si_O_Si_bridges": 38, "oxygens_on_one_Si": 20, "O_O_bonds": 0}, "structure_from_the_learned_potentials": {"cell_angstrom": [10.5, 10.5, 29.0], "elements": "Si O O Si O O O O O O O O O O Si O O O O Si O Si O Si O O O Si O O Si O Si Si O O O O O Si O O Si Si Si Si Si O O O O O O Si Si O O O Si Si Si Si O O O O O O Si Si O O O O O Hf O O Hf Hf O O O Hf Hf O Hf O Hf O O Hf O O O O O O O O O O Hf Hf O Hf O Hf Hf Hf O O Hf O O O O O O O O Hf O O O O O O Hf O O Hf O Hf Hf O Hf O Hf Hf Hf O O O O O O O Lu La La O O O Lu La O La O La O O La O", "tags": "01100000110010110111111101010010011001101110101111100110110000110000011012222112121222122211122222122121112111112111221112112121122211112221212211111111111111111111", "positions_angstrom": [[5.218, 5.362, 7.789], [0.451, 3.132, 12.399], [6.112, 7.406, 12.195], [4.324, 3.213, 5.9], [1.137, 1.319, 5.716], [6.629, 0.207, 5.918], [0.399, 10.289, 7.87], [4.559, 6.758, 7.23], [2.506, 4.618, 14.098], [5.669, 7.829, 17.211], [2.836, 3.386, 5.258], [2.194, 7.564, 6.446], [1.485, 5.861, 8.405], [7.838, 1.337, 8.036], [1.453, 1.984, 8.914], [10.309, 4.556, 10.034], [4.456, 1.588, 6.029], [8.972, 9.73, 9.248], [4.184, 9.188, 12.876], [0.603, 1.896, 16.896], [5.604, 5.69, 9.308], [3.831, 10.293, 8.974], [5.936, 0.534, 12.195], [7.301, 1.4, 12.09], [0.028, 6.51, 5.298], [1.05, 1.568, 15.357], [10.154, 7.907, 7.451], [0.963, 3.907, 11.064], [5.563, 3.87, 5.024], [4.366, 4.037, 7.323], [9.199, 9.964, 13.593], [4.326, 9.26, 6.077], [7.028, 4.199, 5.726], [0.088, 5.295, 8.594], [3.702, 9.004, 16.205], [3.38, 8.829, 8.442], [7.637, 2.713, 5.934], [4.311, 10.132, 10.49], [6.884, 2.937, 12.348], [1.472, 2.885, 5.994], [1.933, 5.139, 11.604], [5.345, 7.633, 14.623], [4.386, 0.083, 12.053], [0.607, 7.782, 6.128], [3.174, 5.092, 12.712], [0.201, 0.11, 6.249], [5.273, 8.732, 15.906], [8.542, 8.603, 12.97], [6.176, 10.025, 15.619], [8.058, 1.269, 10.646], [6.594, 5.126, 13.759], [1.792, 2.91, 7.586], [9.182, 0.542, 5.937], [4.797, 7.73, 13.065], [8.838, 0.9, 9.271], [9.522, 5.233, 7.347], [5.285, 2.93, 14.503], [2.594, 0.826, 8.886], [10.381, 8.952, 8.683], [7.81, 1.194, 6.434], [5.103, 0.162, 6.47], [3.623, 8.076, 7.016], [1.859, 2.885, 10.199], [10.317, 1.699, 9.225], [5.194, 0.178, 8.078], [0.514, 9.245, 5.413], [6.644, 5.122, 7.021], [0.252, 3.848, 5.521], [9.777, 5.136, 5.76], [5.823, 3.792, 13.273], [3.563, 6.682, 12.929], [8.309, 4.967, 5.038], [1.301, 4.733, 19.176], [5.454, 8.542, 22.151], [5.455, 5.823, 21.967], [1.957, 7.078, 23.549], [1.956, 5.824, 21.967], [0.164, 10.1, 12.87], [9.938, 4.593, 18.26], [5.452, 1.822, 23.54], [7.65, 9.732, 20.356], [3.702, 0.529, 23.905], [3.638, 9.948, 20.292], [7.203, 9.66, 22.437], [0.204, 4.415, 22.454], [1.951, 3.297, 22.158], [3.736, 8.87, 18.41], [7.2, 2.969, 23.974], [8.951, 1.822, 23.543], [8.953, 3.3, 22.162], [5.848, 5.302, 18.02], [6.969, 3.415, 18.461], [1.863, 1.873, 17.969], [7.203, 8.224, 23.971], [1.947, 0.574, 21.954], [8.958, 5.828, 21.973], [8.95, 0.575, 21.954], [1.956, 8.544, 22.15], [2.425, 7.097, 17.922], [0.201, 2.969, 23.976], [5.452, 0.571, 21.953], [7.241, 7.126, 19.497], [3.703, 4.412, 22.447], [1.746, 0.602, 19.802], [3.301, 4.023, 16.935], [5.58, 6.011, 19.902], [3.705, 8.226, 23.97], [2.088, 6.496, 19.887], [7.66, 6.808, 13.726], [3.031, 3.482, 18.811], [1.914, 9.678, 18.3], [4.985, 2.698, 18.517], [5.454, 7.076, 23.55], [9.483, 6.59, 18.123], [3.308, 1.947, 20.131], [7.07, 1.706, 19.754], [7.2, 0.528, 23.91], [3.707, 5.781, 23.922], [8.135, 4.676, 17.21], [0.354, 1.952, 20.271], [1.024, 6.454, 15.62], [3.704, 9.66, 22.433], [8.951, 3.212, 19.18], [5.014, 10.471, 18.191], [7.205, 5.781, 23.927], [4.012, 7.398, 19.849], [8.955, 8.547, 22.159], [0.376, 7.384, 20.097], [9.089, 1.151, 19.94], [5.454, 3.296, 22.155], [0.212, 5.781, 23.93], [1.95, 1.822, 23.542], [9.381, 9.875, 15.194], [5.14, 1.036, 19.855], [7.467, 6.597, 17.448], [6.854, 4.469, 20.316], [0.205, 9.662, 22.435], [0.199, 0.527, 23.91], [8.957, 7.079, 23.555], [8.964, 8.253, 19.808], [7.203, 4.414, 22.452], [7.019, 1.975, 16.935], [3.701, 2.97, 23.971], [0.208, 8.225, 23.969], [9.896, 1.029, 17.599], [3.236, 1.048, 12.582], [8.791, 6.994, 10.331], [0.783, 8.519, 9.885], [8.035, 0.093, 16.67], [4.835, 1.653, 16.249], [0.402, 8.283, 16.925], [4.512, 4.274, 12.348], [8.315, 0.81, 13.225], [9.385, 5.986, 13.25], [1.311, 1.318, 13.276], [6.808, 7.487, 9.905], [8.746, 8.993, 17.94], [0.191, 4.645, 14.577], [0.16, 3.5, 16.755], [10.455, 7.545, 11.702], [3.73, 4.825, 20.213], [10.409, 9.935, 20.238], [3.359, 5.995, 16.024], [7.988, 7.152, 15.605]]}, "structure_after_r2SCAN": {"cell_angstrom": [10.5, 10.5, 29.0], "elements": "Si O O Si O O O O O O O O O O Si O O O O Si O Si O Si O O O Si O O Si O Si Si O O O O O Si O O Si Si Si Si Si O O O O O O Si Si O O O Si Si Si Si O O O O O O Si Si O O O O O Hf O O Hf Hf O O O Hf Hf O Hf O Hf O O Hf O O O O O O O O O O Hf Hf O Hf O Hf Hf Hf O O Hf O O O O O O O O Hf O O O O O O Hf O O Hf O Hf Hf O Hf O Hf Hf Hf O O O O O O O Lu La La O O O Lu La O La O La O O La O", "tags": "01100000110010110111111101010010011001101110101111100110110000110000011012222112121222122211122222122121112111112111221112112121122211112221212211111111111111111111", "positions_angstrom": [[5.218, 5.362, 7.789], [0.466, 2.924, 12.367], [6.244, 7.325, 11.922], [4.324, 3.213, 5.9], [1.137, 1.319, 5.716], [6.629, 0.207, 5.918], [0.399, 10.289, 7.87], [4.559, 6.758, 7.23], [2.627, 4.363, 13.913], [5.784, 7.627, 16.911], [2.836, 3.386, 5.258], [2.194, 7.564, 6.446], [1.03, 6.21, 9.104], [7.838, 1.337, 8.036], [1.43, 1.925, 8.862], [10.176, 4.268, 10.053], [4.456, 1.588, 6.029], [8.902, 9.646, 9.129], [4.193, 8.914, 12.628], [0.638, 1.672, 16.679], [5.583, 5.674, 9.306], [3.827, 10.305, 8.951], [6.096, 0.189, 12.172], [7.406, 1.141, 12.076], [0.028, 6.51, 5.298], [1.076, 1.342, 15.152], [10.154, 7.907, 7.451], [0.883, 3.711, 11.01], [5.563, 3.87, 5.024], [4.366, 4.037, 7.323], [9.419, 9.658, 13.324], [4.326, 9.26, 6.077], [7.028, 4.199, 5.726], [-0.365, 5.527, 8.89], [3.77, 8.765, 15.932], [3.38, 8.829, 8.442], [7.637, 2.713, 5.934], [4.275, 10.226, 10.464], [6.946, 2.647, 12.357], [1.472, 2.885, 5.994], [1.932, 4.924, 11.497], [5.437, 7.404, 14.36], [4.506, -0.098, 12.054], [0.607, 7.782, 6.128], [3.258, 4.821, 12.514], [0.201, 0.11, 6.249], [5.337, 8.518, 15.621], [8.784, 8.358, 12.556], [6.228, 9.811, 15.3], [8.084, 1.115, 10.609], [6.706, 5.033, 13.333], [1.792, 2.91, 7.586], [9.182, 0.542, 5.937], [4.901, 7.491, 12.814], [8.839, 0.83, 9.229], [9.522, 5.233, 7.347], [5.351, 3.047, 14.464], [2.591, 0.796, 8.751], [10.381, 8.952, 8.683], [7.81, 1.194, 6.434], [5.103, 0.162, 6.47], [3.623, 8.076, 7.016], [1.862, 2.71, 10.204], [10.298, 1.634, 9.186], [5.194, 0.178, 8.078], [0.514, 9.245, 5.413], [6.644, 5.122, 7.021], [0.252, 3.848, 5.521], [9.777, 5.136, 5.76], [5.893, 3.659, 13.1], [3.706, 6.406, 12.637], [8.309, 4.967, 5.038], [1.339, 4.498, 18.94], [5.506, 8.313, 21.865], [5.507, 5.594, 21.68], [2.009, 6.848, 23.262], [2.008, 5.595, 21.68], [0.399, 9.867, 12.685], [9.976, 4.367, 18.059], [5.504, 1.593, 23.254], [7.703, 9.501, 20.066], [3.754, 0.3, 23.618], [3.695, 9.712, 20.004], [7.255, 9.431, 22.151], [0.256, 4.186, 22.168], [2.003, 3.068, 21.872], [3.798, 8.644, 18.14], [7.252, 2.74, 23.688], [9.003, 1.593, 23.256], [9.006, 3.071, 21.875], [5.894, 5.113, 17.72], [7.019, 3.189, 18.193], [1.909, 1.629, 17.722], [7.255, 7.995, 23.684], [1.999, 0.344, 21.667], [9.01, 5.599, 21.687], [9.002, 0.346, 21.668], [2.008, 8.315, 21.864], [2.506, 6.854, 17.655], [0.254, 2.74, 23.69], [5.504, 0.342, 21.666], [7.313, 6.888, 19.228], [3.756, 4.183, 22.161], [1.791, 0.359, 19.526], [3.318, 3.75, 16.704], [5.642, 5.795, 19.613], [3.757, 7.996, 23.683], [2.152, 6.261, 19.62], [7.87, 6.638, 13.399], [3.065, 3.24, 18.581], [1.979, 9.444, 18.011], [5.035, 2.474, 18.247], [5.507, 6.847, 23.263], [9.563, 6.364, 17.856], [3.362, 1.708, 19.876], [7.11, 1.486, 19.498], [7.252, 0.298, 23.623], [3.759, 5.551, 23.635], [8.201, 4.458, 16.974], [0.405, 1.718, 19.979], [1.165, 6.284, 15.292], [3.757, 9.431, 22.147], [8.991, 2.972, 18.936], [5.069, 10.249, 17.9], [7.257, 5.552, 23.641], [4.078, 7.178, 19.579], [9.007, 8.318, 21.873], [0.451, 7.162, 19.817], [9.124, 0.926, 19.676], [5.506, 3.067, 21.869], [0.264, 5.552, 23.644], [2.002, 1.593, 23.255], [9.529, 9.455, 14.922], [5.195, 0.802, 19.569], [7.557, 6.4, 17.164], [6.896, 4.24, 20.028], [0.258, 9.433, 22.149], [0.251, 0.298, 23.624], [9.009, 6.85, 23.269], [9.028, 8.019, 19.529], [7.256, 4.185, 22.166], [7.103, 1.712, 16.693], [3.754, 2.741, 23.684], [0.261, 7.996, 23.683], [9.934, 0.772, 17.334], [3.519, 0.918, 12.784], [9.009, 6.56, 9.707], [0.759, 8.802, 9.968], [8.131, -0.18, 16.325], [4.909, 1.472, 15.993], [0.498, 8.046, 16.647], [4.575, 3.979, 12.11], [8.503, 0.534, 13.114], [9.559, 5.77, 12.893], [1.462, 1.109, 13.124], [6.95, 7.379, 9.705], [8.755, 8.726, 17.637], [0.268, 4.448, 14.402], [0.19, 3.268, 16.555], [10.95, 7.124, 11.364], [3.786, 4.605, 19.936], [10.464, 9.699, 19.953], [3.522, 5.716, 15.817], [8.148, 6.84, 15.288]]}, "run_times": ["melt and quench of 2 cells with the learned potential PET-MAD, 64 runs (164 atoms): 2,238 to 6,788 s each on 4 vCPUs (AMD EPYC, Intel Xeon).", "r²SCAN relaxation, 128 runs (164 atoms): 142 to 1,430 s each on 16 vCPUs (AMD EPYC, Intel Xeon).", "HSE06 single point, 4 runs (164 atoms): 454 to 847 s each on 16 vCPUs (AMD EPYC, Intel Xeon)."]}